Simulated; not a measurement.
{"formula": "ZnGaON", "space_group": "Pca2_1", "property": "phonon spectrum", "method": {"name": "harmonic phonons by finite displacements in r²SCAN", "program": "The DFT code for the forces and phonopy 4.13 for the interpolation, with our own scripts for the force constants and sums", "known_error": "In our tests of r²SCAN on insulators without moments, the highest optical frequency at Γ, without any longitudinal shift, was typically 1.3% from the measured one (91 crystals) and the entropy at 298 K 1.2% (62), with nine in ten within about 6 and 4%, but one soft polar mode was 30% too low."}, "notes": ["The force constants are from frozen waves at 12 distinct wavevectors, on a superlattice that is at least 11 Å across.", "The LO–TO splitting is from Born charges and ε∞ found by perturbation theory with r²SCAN.", "The optical frequencies at Γ are without the shift of the longitudinal modes.", "The sums over the modes are given whether or not the crystal survives to each temperature, and leave out anharmonicity and thermal expansion.", "An instability between the calculated wavevectors could be missed, as could a weak one to a uniform strain.", "The Debye temperature is that of a Debye spectrum with the same mean frequency, and can lie far from the usual one, which rests on the sound waves.", "The dispersion's lines are in the reciprocal axes of the conventional cell, and run from Γ up to the wave that doubles the primitive cell. A point with * is interpolated, which is least sure for the lowest branches, and can make a real mode imaginary. At ζ = 0 the longitudinal modes have their shift for that direction.", "Wavevectors q are in the reciprocal axes of the conventional cell.", "The remaining notes are on the crystal's structure and ground state.", "The gap of an oxide of Zn, Cd, In or tetravalent Sn in r²SCAN is often half the real one."], "structure": {"cell": {"a": 5.561, "b": 6.41, "c": 5.206}, "sites": [["Zn", "4a", 0.0792, 0.1336, 0], ["Ga", "4a", 0.0876, 0.6168, 0.0008], ["O", "4a", 0.0735, 0.1325, 0.3904], ["N", "4a", 0.0905, 0.6184, 0.3694]], "relaxed_in": "r²SCAN", "starting_structure": "a calculated one from the Open Quantum Materials Database"}, "values": {"has_imaginary_modes": false, "highest_frequency_cm-1": 718, "optical_frequencies_at_gamma_cm-1": [110, 114, 117, 136, 142, 142, 154, 159, 163, 184, 188, 205, 215, 218, 242, 248, 255, 257, 292, 299, 322, 363, 405, 410, 413, 430, 456, 465, 468, 488, 490, 501, 528, 589, 589, 594, 611, 615, 626, 653, 653, 662, 679, 701, 709], "highest_longitudinal_frequency_at_gamma_cm-1": 716, "frequencies_at_zone_boundary_cm-1": {"q = (0, 1/2, 0)": [73, 76, 87, 94, 133, 142, 148, 157, 163, 166, 169, 175, 178, 184, 198, 203, 221, 222, 233, 244, 244, 284, 292, 312, 362, 406, 411, 413, 433, 464, 468, 490, 522, 524, 557, 563, 581, 586, 607, 612, 621, 637, 653, 663, 678, 678, 703, 708], "q = (1/2, 0, 0)": [87, 87, 94, 94, 111, 111, 141, 141, 147, 147, 161, 161, 188, 188, 191, 191, 217, 217, 262, 262, 276, 276, 303, 303, 378, 378, 443, 443, 446, 446, 466, 466, 489, 489, 516, 516, 594, 594, 601, 601, 630, 630, 665, 665, 693, 693, 710, 710], "q = (0, 0, 1/2)": [89, 89, 89, 89, 117, 117, 127, 127, 141, 141, 157, 157, 178, 178, 188, 188, 215, 215, 269, 269, 286, 286, 321, 321, 409, 409, 412, 412, 449, 449, 468, 468, 495, 495, 514, 514, 595, 595, 600, 600, 634, 634, 640, 640, 699, 699, 716, 716], "q = (1/2, 1/2, 0)": [110, 110, 110, 110, 126, 126, 132, 132, 150, 150, 179, 179, 197, 197, 212, 212, 222, 222, 232, 232, 256, 256, 296, 296, 378, 378, 435, 435, 443, 443, 467, 467, 523, 523, 542, 542, 579, 579, 605, 605, 629, 629, 670, 670, 690, 690, 704, 704], "q = (0, 1/2, 1/2)": [111, 111, 118, 118, 125, 125, 126, 126, 151, 151, 153, 153, 194, 194, 203, 203, 222, 222, 235, 235, 270, 270, 318, 318, 400, 400, 413, 413, 433, 433, 483, 483, 526, 526, 544, 544, 581, 581, 604, 604, 633, 633, 644, 644, 701, 701, 709, 709], "q = (1/2, 1/2, 1/2)": [119, 119, 119, 119, 139, 139, 139, 139, 159, 159, 159, 159, 169, 169, 169, 169, 248, 248, 248, 248, 288, 288, 288, 288, 407, 407, 407, 407, 457, 457, 457, 457, 533, 533, 533, 533, 599, 599, 599, 599, 634, 634, 634, 634, 706, 706, 706, 706], "q = (1/2, 0, 1/2)": [120, 120, 120, 120, 128, 128, 128, 128, 141, 141, 141, 141, 167, 167, 167, 167, 241, 241, 241, 241, 307, 307, 307, 307, 411, 411, 411, 411, 462, 462, 462, 462, 504, 504, 504, 504, 603, 603, 603, 603, 633, 633, 633, 633, 708, 708, 708, 708]}, "dispersion_cm-1": {"(ζ, 0, 0)": {"ζ = 0": [0, 0, 0, 110, 114, 117, 136, 142, 142, 154, 160, 163, 184, 188, 205, 215, 218, 242, 248, 255, 257, 292, 299, 322, 363, 410, 413, 430, 456, 458, 465, 471, 488, 501, 512, 528, 589, 589, 596, 615, 626, 653, 653, 662, 679, 701, 702, 716], "ζ = 1/4*": [48, 50, 100, 106, 121, 130, 133, 135, 138, 144, 144, 166, 170, 182, 198, 203, 231, 244, 249, 260, 266, 284, 298, 314, 367, 393, 430, 439, 452, 453, 466, 468, 486, 503, 503, 526, 586, 592, 598, 616, 620, 643, 656, 669, 684, 701, 704, 715], "ζ = 1/2": [87, 87, 94, 94, 111, 111, 141, 141, 147, 147, 161, 161, 188, 188, 191, 191, 217, 217, 262, 262, 276, 276, 303, 303, 378, 378, 443, 443, 446, 446, 466, 466, 489, 489, 516, 516, 594, 594, 601, 601, 630, 630, 665, 665, 693, 693, 710, 710]}, "(0, ζ, 0)": {"ζ = 0": [0, 0, 0, 110, 114, 117, 136, 142, 142, 154, 159, 163, 184, 188, 205, 215, 218, 243, 248, 255, 257, 292, 299, 322, 363, 405, 410, 413, 430, 465, 468, 488, 490, 494, 528, 589, 589, 594, 600, 611, 615, 638, 653, 662, 677, 679, 703, 709], "ζ = 1/4*": [41, 42, 86, 113, 116, 123, 136, 144, 150, 155, 166, 174, 183, 184, 211, 214, 216, 224, 246, 250, 250, 288, 296, 317, 362, 406, 411, 413, 431, 465, 468, 492, 503, 506, 538, 579, 586, 592, 605, 611, 618, 638, 653, 663, 678, 679, 703, 709], "ζ = 1/2": [73, 76, 87, 94, 133, 142, 148, 157, 163, 166, 169, 175, 178, 184, 198, 203, 221, 222, 233, 244, 244, 284, 292, 312, 362, 406, 411, 413, 433, 464, 468, 490, 522, 524, 557, 563, 581, 586, 607, 612, 621, 637, 653, 663, 678, 678, 703, 708]}, "(0, 0, ζ)": {"ζ = 0": [0, 0, 0, 110, 114, 117, 136, 142, 144, 154, 159, 164, 184, 188, 205, 215, 218, 242, 248, 255, 257, 292, 299, 322, 405, 410, 413, 419, 447, 456, 465, 468, 488, 490, 501, 534, 589, 594, 601, 611, 626, 653, 653, 662, 679, 701, 709, 715], "ζ = 1/4": [49, 51, 107, 110, 112, 120, 121, 128, 134, 155, 161, 162, 173, 178, 187, 196, 202, 255, 259, 264, 265, 305, 309, 312, 407, 407, 410, 416, 446, 461, 461, 470, 488, 498, 500, 528, 592, 594, 599, 617, 618, 646, 647, 647, 691, 702, 711, 718], "ζ = 1/2": [89, 89, 89, 89, 117, 117, 127, 127, 141, 141, 157, 157, 178, 178, 188, 188, 215, 215, 269, 269, 286, 286, 321, 321, 409, 409, 412, 412, 449, 449, 468, 468, 495, 495, 514, 514, 595, 595, 600, 600, 634, 634, 640, 640, 699, 699, 716, 716]}}, "density_of_states": {"bin_width_cm-1": 40, "percent_of_modes": [0, 1, 7, 13, 10, 5, 6, 6, 0, 3, 7, 7, 5, 4, 6, 6, 5, 8]}, "mean_frequency_cm-1": 369, "mean_frequency_by_element_cm-1": {"Zn": 185, "Ga": 243, "O": 447, "N": 601}, "debye_temperature_of_the_mean_frequency_K": 708, "widest_gap_cm-1": 40, "branch_groups": [{"branches": 24, "range_cm-1": [0, 322], "kinetic_energy_percent": {"Zn": 47, "Ga": 45}}, {"branches": 24, "range_cm-1": [362, 718], "kinetic_energy_percent": {"N": 46, "O": 46}}], "zero_point_energy_meV_per_atom": 68.6, "vibrational_free_energy_meV_per_atom": {"50 K": 68, "100 K": 67, "200 K": 58, "298 K": 42, "600 K": -42, "1000 K": -209}, "vibrational_entropy_J_per_K_mol_atoms": {"50 K": 1.0, "100 K": 4.6, "200 K": 12.3, "298 K": 19.0, "600 K": 33.8, "1000 K": 45.9}, "isochoric_heat_capacity_J_per_K_mol_atoms": {"50 K": 2.8, "100 K": 7.8, "200 K": 14.7, "298 K": 18.7, "600 K": 23.0, "1000 K": 24.2}, "isochoric_specific_heat_at_298_K_J_per_g_K": 0.454, "mean_on_site_force_constant_N_per_m": {"Zn": 167, "Ga": 315, "O": 199, "N": 315}, "rms_displacement_along_one_axis_at_298_K_Å": {"Zn": 0.077, "Ga": 0.064, "O": 0.074, "N": 0.068}, "rms_displacement_along_one_axis_at_0_K_Å": {"Zn": 0.041, "Ga": 0.036, "O": 0.052, "N": 0.049}, "rms_displacement_by_axis_at_298_K_Å": {"Zn": {"a": 0.078, "b": 0.072, "c": 0.082}, "Ga": {"a": 0.062, "b": 0.065, "c": 0.063}, "O": {"a": 0.074, "b": 0.07, "c": 0.078}, "N": {"a": 0.067, "b": 0.071, "c": 0.066}}}, "ground_state": {"method": "r²SCAN", "program": "dft", "energy_above_hull_meV_per_atom": 10, "magnetic_order": "none"}, "notes_on_the_results": {"notes": ["The zone's boundary is listed only where a wave doubles the cell. The softest mode there has 64% of its kinetic energy on Ga, 21% on Zn and 11% on N, and moves the atoms mostly along c.", "The remaining notes are on the crystal's structure and ground state.", "The crystal lies 10 meV per atom above another structure of this formula, one from our own calculations in space group P3m1."]}, "run_times": {"this_property": ["r²SCAN single point (16 atoms, 128 k-points): 22 s on 4 vCPUs (AMD EPYC).", "r²SCAN single point, 108 runs: from 9 s (16 atoms, 128 k-points) to 34 s (32 atoms, 64 k-points) on 16 vCPUs, summing to 34 min.", "r²SCAN single point, 48 runs (64 atoms, 32 k-points): 32 to 48 s each on 16 vCPUs (AMD EPYC), summing to 31 min.", "r²SCAN DFPT permittivity and Born charges with their ground state (16 atoms, 96 k-points, further k-points of its own for the field's response): 44 s on 16 vCPUs (AMD EPYC).", "phonopy, phonon spectrum and thermal properties from given force constants (16 atoms): 4 s on 4 vCPUs (AMD EPYC).", "phonopy, phonon density of states from given force constants (16 atoms): 3 s on 4 vCPUs (AMD EPYC).", "phonopy, phonon dispersion from given force constants (16 atoms): 2 s on 4 vCPUs (AMD EPYC).", "Together these used 17 vCPU-hours."]}}